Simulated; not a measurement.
{"formula": "SmPt2Ge2", "space_group": "P4/nmm", "property": "electric field gradients and quadrupole couplings", "method": {"name": "r²SCAN", "program": "our DFT code", "known_error": "In our tests on 74 crystals, 83 quadrupole couplings of various elements lay typically 10% from the measured ones, and within 25% four times in five, though small ones can be far off."}, "notes": ["Spin–orbit coupling is left out, which can move the gradients at and beside Pt. In our tests it moved some heavy elements' by next to nothing, and Bi's in Bi₂Se₃ by over half.", "In our tests on five metals of lanthanides with 4f in the core, each relaxed in both codes, our DFT code's and VASP's gradients at atoms other than the lanthanide and Pt differed by up to a quarter, and small ones and their asymmetries by more.", "The remaining notes are on the crystal's structure and ground state.", "A real form can lie above another if it is made at high pressure or temperature. DFT can also misrank two forms, as r²SCAN puts rutile above anatase, and hcp Co above bcc.", "Sm is calculated as trivalent, with its 4f electrons held in the core, so their moment and levels are left out. Its PAW file is pslibrary's, regenerated with an added f projector that was set by agreement with VASP.", "The ground state's values with spin–orbit coupling are our DFT code's without it, plus the changes that VASP finds in r²SCAN, since our DFT code can't add it with our PAW files that hold 4f electrons in the core."], "caution": "Some of these results are doubtful; see the notes after them.", "values": {"sites": null}, "structure": {"origin_choice": 2, "cell": {"a": 4.344, "c": 9.919}, "sites": [["Sm", "2c", 0.25, 0.25, 0.2532], ["Pt", "2a", 0.75, 0.25, 0], ["Pt", "2c", 0.25, 0.25, 0.6228], ["Ge", "2b", 0.75, 0.25, 0.5], ["Ge", "2c", 0.25, 0.25, 0.8692]], "relaxed_in": "r²SCAN", "starting_structure": "a calculated one from the Materials Project"}, "ground_state": {"method": "r²SCAN", "program": "our DFT code", "energy_above_hull_meV_per_atom": 13, "magnetic_order_without_4f_moments": "none"}, "notes_on_the_results": {"notes": ["The gradients are for atoms at rest. Vzz is the tensor's principal value of largest size, in 10²¹ V/m², and η its asymmetry. A site's number counts its element's sites in the structure's order. None is given as a value, since a gradient at Pt didn't settle.", "The gradient at Pt1 didn't settle, since its Vzz of about +0.03 changes by 0.11 on a coarser mesh of k-points.", "The gradient at Pt2 didn't settle, since its Vzz of about −0.11 changes by 0.27 on a coarser mesh of k-points.", "Vzz at other sites: Sm +2.48, Ge1 −6.21, Ge2 −1.28. Vzz at Sm is unsure, since the 4f electrons are frozen as a round shell, which leaves out their own gradient.", "At another element's site that isn't called unsure, a coarser mesh of k-points may change the gradient by up to a quarter, or by 0.04 × 10²¹ V/m² where it is small.", "The remaining notes are on the crystal's structure and ground state.", "The crystal lies 13 meV per atom above another structure of this formula, one built by analogy with a form of LaPt₂Ge₂, in space group P2_1/c."]}, "run_times": {"this_property": ["Our DFT code, r²SCAN single point with electric field gradients (10 atoms, 2,250 k-points, 800 eV cutoff): 40 s on 16 vCPUs (AMD EPYC).", "Our DFT code, r²SCAN single point with electric field gradients (10 atoms, 968 k-points, 800 eV cutoff): 79 s on 4 vCPUs (AMD EPYC).", "Together these used 16 vCPU-minutes."]}}